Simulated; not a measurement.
{"formula": "CoSb2O6", "space_group": "P-31m", "property": "band gap and magnetic moments under pressure", "method": {"name": "r²SCAN+U (U = 2.3 eV on Co), from cells of slightly less and more volume with the shape and atoms relaxed, at 0 K", "program": "dft", "known_error": "In our tests of r²SCAN on nine mostly stiff crystals without moments, the gap's dE/d ln V was on average 1.0 eV from the measured one and its dE/dP 7 meV per GPa, though a soft crystal's error per GPa can be many times that, and those tests say nothing of a magnet's slopes."}, "notes": ["The slopes leave out spin–orbit coupling, which can change them.", "The remaining notes are on the crystal's structure and ground state.", "In our tests on oxides, the gap in r²SCAN with a U missed measured ones by 0.5 eV on average, and was about as often too wide as too narrow.", "r²SCAN+U can choose the wrong magnetic order, or give one to a crystal that really has none."], "caution": "Some of these results are doubtful; see the notes after them.", "structure": {"cell": {"a": 5.193, "c": 4.481}, "sites": [["Co", "1a", 0, 0, 0], ["Sb", "2d", "1/3", "2/3", 0.5], ["O", "6k", 0.3516, 0, 0.263]], "relaxed_in": "r²SCAN+U (U = 2.3 eV on Co)", "starting_structure": "a calculated one from the Open Quantum Materials Database"}, "values": {"gap_slope_with_pressure_meV_per_GPa": 0.3, "gap_slope_with_log_volume_eV": -0.05, "least_direct_gap_slope_with_log_volume_eV": 0.52, "log_moment_slope_with_log_volume": 0.01, "hydrostatic_bulk_modulus_GPa": 132}, "ground_state": {"method": "r²SCAN+U", "program": "dft", "energy_above_hull_meV_per_atom": 82, "band_gap_eV": 2.37, "band_gap_with_spin_orbit_eV": 2.38, "magnetic_order": "antiferromagnetic"}, "notes_on_the_results": {"notes": ["With 2% less and more volume (steps of 0.02 in ln V), and the shape and atoms relaxed, in the same magnetic order, the pressure changes by +2.78 and −2.51 GPa, which is a bulk modulus of 132 GPa. Each 1% of volume changes a by 0.18% and c by 0.64%.", "The r²SCAN+U gap changes by +1 meV when squeezed and by −1 meV when stretched, so dE/d ln V is −0.05 eV and dE/dP is 0.3 meV per GPa.", "The least direct gap changes by −9 meV when squeezed and by +12 meV when stretched, so its dE/d ln V is 0.52 eV and its dE/dP is −4.0 meV per GPa.", "The integral of the spin density's size, which is 0.33 μB per atom, changes by −0.02% when squeezed and by +0.01% when stretched, so d ln m/d ln V is 0.01.", "A slope of under 1 eV in the volume is within the method's error, so even its sign is unsure.", "The remaining notes are on the crystal's structure and ground state.", "The crystal lies 82 meV per atom above another structure of this formula, a measured one (COD 1530639) in space group P4_2/mnm."]}, "run_times": {"this_property": ["r²SCAN+U relaxation in a fixed cell, 5 runs (18 atoms, 245 k-points, spin-polarised): from 14 s (2 steps) to 20 s (4 steps) on 16 vCPUs (AMD EPYC), summing to 86 s.", "r²SCAN+U single point with band energies, 3 runs (18 atoms, 245 k-points, bands at 25 k-points, spin-polarised): 9 to 15 s each on 16 vCPUs (AMD EPYC), summing to 38 s.", "Together these used 33 vCPU-minutes."]}}